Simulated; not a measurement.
{"formula": "TlBa3I2", "space_group": "Immm", "property": "orbital make-up of the electronic states", "method": {"name": "r²SCAN+rVV10, with Löwdin's projections of the states", "program": "our DFT code", "known_error": "In our tests on 61 crystals, our DFT code and VASP agreed within 0.05 eV on a centre and 1 point on a share nine times in ten, but another choice of orbitals often changes a share by 10 to 60% of itself, and typically moves a centre by 0.1 eV, or by 0.3 for an early metal's d and 0.7 for a metal's p."}, "notes": ["Our DFT code projects the states on free atoms' orbitals, made orthogonal by Löwdin's method, and our own script averages over energy, so counts and shares are approximate.", "A shell's centre is the mean energy of the middle 80% of its filled states, over all its element's atoms, and its marks are the means around their 10% and 90% points. Its count includes its share of the bonds, so a formally empty shell has one too.", "Energies are from the Fermi level, and states are counted down to −17 eV. A shell may have gaps between its marks, so its centre is a mean and needn't be a level. Weight in a distant band can pull a mark far out, and the centre too.", "Densities of states are of both spins, and are converged to about 5%, except beside narrow peaks and in dips. Those at the Fermi level are averaged over about 0.1 eV, so beside a steep edge they take in its tail.", "The rest of the states lies in shells that aren't named, such as most elements' outer s, or in no orbital, as between the atoms. Most metals' empty p shells aren't projected on, so their neighbours' counts and shares take in part of that weight.", "The empty d shell of Ba is projected on for the shares, and not for the counts.", "The d shell of Ba is wide enough to take in part of the neighbours' states, so its weight at the Fermi level can be too high.", "These states are calculated without spin–orbit coupling, which would split Ba 5p, I 5p and Tl 6p."], "values": {"filled_shells": {"Tl 6s": {"electrons_per_atom": 1.7, "centre_eV": -6.09, "lower_mark_eV": -6.3, "upper_mark_eV": -5.5}, "Tl 6p": {"electrons_per_atom": 3.5, "centre_eV": -0.49, "lower_mark_eV": -2.9, "upper_mark_eV": -0.1}, "Ba 5p": {"electrons_per_atom": 6.0, "centre_eV": -14.58, "lower_mark_eV": -15.0, "upper_mark_eV": -14.2}, "I 5p": {"electrons_per_atom": 5.7, "centre_eV": -5.04, "lower_mark_eV": -5.4, "upper_mark_eV": -4.7}}, "states_at_the_fermi_level_per_eV_per_atom": 0.55, "mean_states_per_eV_per_atom_in_ranges_from_the_fermi_level": {"−1.5 to 0 eV": 0.56, "−0.3 to 0 eV": 0.92, "0 to 0.3 eV": 0.39, "0 to 1.5 eV": 0.57}, "shares_at_the_fermi_level_percent": {"Ba 5d": 55, "Tl 6p": 36, "I 5p": 1, "the rest": 7}, "states_at_the_fermi_level_per_eV_per_atom_of_its_element": {"Tl 6s": 0.012, "Tl 6p": 1.19, "Ba 5d": 0.6, "I 5p": 0.022}}, "structure": {"cell": {"a": 4.696, "b": 7.058, "c": 15.992}, "sites": [["Tl", "2a", 0, 0, 0], ["Ba", "2d", 0.5, 0, 0.5], ["Ba", "4j", 0.5, 0, 0.155], ["I", "4i", 0, 0, 0.3262]], "relaxed_in": "r²SCAN+rVV10", "starting_structure": "a calculated one from the Alexandria database"}, "ground_state": {"method": "r²SCAN+rVV10", "program": "our DFT code", "energy_above_hull_meV_per_atom": 7, "magnetic_order": "none"}, "notes_on_the_results": {"notes": ["Within 1.5 eV of the Fermi level the density of states, per eV and atom and averaged over about 0.1 eV, is highest (1.15) at −0.25 eV. It stays above half of that from −0.83 to −0.03 eV. Unaveraged, it is under 0.002, as in a gap or a very light band, from about −4.43 to −1.08 eV."]}, "run_times": {"this_property": ["Our DFT code, r²SCAN+rVV10 single point with density of states, 2 runs (6 atoms, 8×8×8 k-mesh, 15×15×15 k-mesh for the density of states): 67 s to 1.9 min each on 16 vCPUs (Intel Xeon).", "Of these, the runs added for the analysis of the shells (methods run: r²SCAN+rVV10) used 31 vCPU-minutes.", "Of these, the runs added for the analysis of the Fermi level (methods run: r²SCAN+rVV10) used 18 vCPU-minutes.", "A calculation may also rest on runs that weren't added for it."]}}